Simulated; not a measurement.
{"series": "Permittivity and gap: Ruddlesden–Popper Sr₅Ti₄O₁₃ with n times 1 Zr for Ti, in the lowest arrangement found, stress-free", "what_changes": "the share", "about": "These values are gathered from the members' own records, and the series may have further members that aren't given here. A pair of members is compared in the methods that have both. The methods disagree on it if two put it in opposite orders, each by more than any stated margin, and it's otherwise too close to tell if one is within that margin. Signs are counted likewise. A percentage is null where the mean size is within the margin. Agreement between methods doesn't show that they're right.", "quantities": [{"quantity": "1000 over the mean static permittivity", "methods_and_checks": [{"for": ["n = 0"], "about": "DFT in VASP at 0 K, in small ordered cells, from structures that the learned potential PET-MAD proposed. Each functional has its own relaxations. A ferroelectric cell's permittivity is that of one frozen domain. So a dopant or strain that makes it more polar can lower it here, and yet raise it at room temperature, by bringing the Curie point nearer. No such permittivity has a check against measurements. Of the checks against measurements that bear on such cells, r²SCAN+rVV10 passed 2 and missed 2, as the members' records say."}, {"for": ["n = 1 in 2 formula units, Sr₁₀Ti₇ZrO₂₆", "n = 2 in 2 formula units, Sr₁₀Ti₆Zr₂O₂₆"], "about": "DFT in VASP at 0 K, in small ordered cells, from structures that the learned potential PET-MAD proposed. Each functional has its own relaxations. A ferroelectric cell's permittivity is that of one frozen domain. So a dopant or strain that makes it more polar can lower it here, and yet raise it at room temperature, by bringing the Curie point nearer. No such permittivity has a check against measurements. Of the checks against measurements that bear on such cells, r²SCAN+rVV10 passed 2 and missed 3, as the members' records say. It missed the check of changes with doping and alloying. A doped cell is one arrangement in one shape of cell, either of which can decide the sign of a change."}]}, {"quantity": "the permittivity between fields of ±1 MV/cm along the most polarisable axis", "methods_and_checks": [{"for": ["n = 0"], "about": "DFT in VASP at 0 K, in small ordered cells, from structures that the learned potential PET-MAD proposed. Each functional has its own relaxations. Of the checks against measurements that bear on such cells, r²SCAN+rVV10 passed none and missed 1, as the members' records say."}, {"for": ["n = 1 in 2 formula units, Sr₁₀Ti₇ZrO₂₆", "n = 2 in 2 formula units, Sr₁₀Ti₆Zr₂O₂₆"], "about": "DFT in VASP at 0 K, in small ordered cells, from structures that the learned potential PET-MAD proposed. Each functional has its own relaxations. Of the checks against measurements that bear on such cells, r²SCAN+rVV10 passed none and missed 1, as the members' records say. A doped cell is one arrangement in one shape of cell, either of which can decide the sign of a change."}], "agreement": {"margin": 4.6, "all methods": {"on_each_pair's_order": {"agree": 2, "disagree": 0, "too_close_to_tell": 1}}, "LDA against r²SCAN+rVV10": {"on_each_pair's_order": {"agree": 2, "disagree": 0, "too_close_to_tell": 1}, "mean_difference": -16.0, "mean_absolute_difference_as_percent_of_the_mean_size": 10.0}}}, {"quantity": "the gap, in eV", "methods_and_checks": [{"for": ["n = 0"], "about": "DFT in VASP at 0 K, in small ordered cells, from structures that the learned potential PET-MAD proposed. Each functional has its own relaxations, but for the hybrids and any G₀W₀, which are on the r²SCAN+rVV10 structures. Of the checks against measurements that bear on such cells, HSE06 passed 1 and missed none, as the members' records say."}, {"for": ["n = 1 in 2 formula units, Sr₁₀Ti₇ZrO₂₆", "n = 2 in 2 formula units, Sr₁₀Ti₆Zr₂O₂₆"], "about": "DFT in VASP at 0 K, in small ordered cells, from structures that the learned potential PET-MAD proposed. Each functional has its own relaxations, but for the hybrids and any G₀W₀, which are on the r²SCAN+rVV10 structures. Of the checks against measurements that bear on such cells, HSE06 passed 1 and missed none, as the members' records say. A doped cell is one arrangement in one shape of cell, either of which can decide the sign of a change."}], "agreement": {"margin": 0.02, "all methods": {"on_each_pair's_order": {"agree": 0, "disagree": 1, "too_close_to_tell": 2}}, "LDA against r²SCAN+rVV10": {"on_each_pair's_order": {"agree": 0, "disagree": 1, "too_close_to_tell": 2}, "mean_difference": -0.423, "mean_absolute_difference_as_percent_of_the_mean_size": 18.7}, "HSE06 against r²SCAN+rVV10": {"on_each_pair's_order": {"agree": 2, "disagree": 0, "too_close_to_tell": 1}, "mean_difference": 1.14, "mean_absolute_difference_as_percent_of_the_mean_size": 50.2}, "dielectric-dependent hybrid against r²SCAN+rVV10": {"on_each_pair's_order": {"agree": 2, "disagree": 0, "too_close_to_tell": 1}, "mean_difference": 1.21, "mean_absolute_difference_as_percent_of_the_mean_size": 53.6}}}]}